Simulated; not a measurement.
{"formula": "TlPu2Br6", "space_group": "P-31m", "property": "orbital make-up of the electronic states", "method": {"name": "r²SCAN+U (U = 1 eV on Pu), with Löwdin's projections of the states", "program": "dft", "known_error": "We haven't tested it with a U on an f shell, and without a U another choice of orbitals often changes a share by 10 to 60% of itself, and typically moves a centre by 0.1 eV, or by 0.3 for an early metal's d and 0.7 for a metal's p."}, "notes": ["The DFT code projects the states on free atoms' orbitals, made orthogonal by Löwdin's method, and our own script averages over energy, so counts and shares are approximate.", "A shell's centre is the mean energy of the middle 80% of its filled states, over all its element's atoms, and its marks are the means around their 10% and 90% points. Its count includes its share of the bonds, so a formally empty shell has one too.", "Energies are from the valence-band top, and states are counted down to −12 eV, or −17 for Tl 6s, Tl 6p, Pu 6d and Br 4p. A shell may have gaps between its marks, so its centre is a mean and needn't be a level. Weight in a distant band can pull a mark far out, and the centre too.", "The U lowers the filled states of the shell that it acts on and raises the empty ones, so these figures depend on its size.", "In reality the 5f states of Pu are much changed by spin–orbit coupling and by correlation, which are left out, so their figures are only a rough guide.", "The shares of the highest filled and the lowest empty state are means over any states that are degenerate with them. Those within 0.3 eV can differ, since a flatter band nearby can outweigh that state.", "The rest of the states lies in shells that aren't named, such as most elements' outer s, or in no orbital, as between the atoms. Most metals' empty p shells aren't projected on, so their neighbours' counts and shares take in part of that weight.", "The d shell of Pu is wide enough to take in part of the neighbours' states, so its weight in the filled states can be too high.", "These states are calculated without spin–orbit coupling, which would split Br 4p and Tl 6p.", "The remaining notes are on the crystal's structure and ground state.", "r²SCAN+U can choose the wrong magnetic order, or give one to a crystal that really has none."], "caution": "The crystal's structure or ground state is in some doubt; see the notes after the results.", "values": {"filled_shells": {"Tl 6s": {"electrons_per_atom": 2.0, "centre_eV": -6.1, "lower_mark_eV": -7.0, "upper_mark_eV": -3.3}, "Tl 6p": {"electrons_per_atom": 0.7, "centre_eV": null, "lower_mark_eV": null, "upper_mark_eV": -3.9}, "Pu 6d": {"electrons_per_atom": 1.6, "centre_eV": null, "lower_mark_eV": null, "upper_mark_eV": -3.9}, "Pu 5f": {"electrons_per_atom": 5.6, "centre_eV": -1.31, "lower_mark_eV": -2.4, "upper_mark_eV": -0.6}, "Br 4p": {"electrons_per_atom": 5.3, "centre_eV": -4.34, "lower_mark_eV": -5.2, "upper_mark_eV": -3.6}}, "shares_within_0.3_eV_of_the_valence_band_top_percent": {"Pu 5f": 95, "Pu 6d": 3, "Br 4p": 1, "the rest": 1}, "shares_within_0.3_eV_of_the_conduction_band_bottom_percent": {"Pu 5f": 93, "Br 4p": 5, "Pu 6d": 1, "the rest": 1}, "shares_of_the_highest_filled_state_percent": {"Pu 5f": 94, "Pu 6d": 4, "Br 4p": 1, "the rest": 1}, "shares_of_the_lowest_empty_state_percent": {"Pu 5f": 92, "Br 4p": 4, "Pu 6d": 2, "Tl 6p": 1, "the rest": 1}, "other_spins_edge_below_the_valence_band_top_eV": 2.84, "other_spins_edge_above_the_conduction_band_bottom_eV": 1.57, "top_and_bottom_have_opposite_spins": false}, "structure": {"cell": {"a": 7.647, "c": 7.027}, "sites": [["Tl", "1a", 0, 0, 0], ["Pu", "2d", "1/3", "2/3", 0.5], ["Br", "6k", 0.366, 0, 0.2608]], "relaxed_in": "r²SCAN+U (U = 1 eV on Pu)", "starting_structure": "a calculated one from the Alexandria database"}, "ground_state": {"method": "r²SCAN+U", "program": "dft", "energy_above_hull_meV_per_atom": 11, "magnetic_order": "ferromagnetic", "kind_of_order_is_decided_in_this_method": false}, "notes_on_the_results": {"notes": ["Part of Tl 6p lies far down, among the s bands, which pull its lower mark down to −16.4 eV, and can pull its centre too, which comes out at −6.22 eV, so neither is given as a value.", "Part of Pu 6d lies far down, among the s bands, which pull its lower mark down to −16.5 eV, and can pull its centre too, which comes out at −6.58 eV, so neither is given as a value.", "The remaining notes are on the crystal's structure and ground state.", "The ground state's moments on plutonium are the spins alone, without the orbital moments that spin–orbit coupling brings. The real moments on plutonium, and their order, may be quite different, or they may vanish.", "The magnetic order is undecided, since the lowest states are too close to rank with confidence.", "An order of the f orbitals strains the crystal by up to 1.6% and shifts atoms by up to 0.05 Å, which is averaged out in the structure that is given.", "The electrons with a U may settle in several states, and this is the lowest that a search found in this cell. An order of f orbitals can distort a crystal far more here than it really does."]}, "run_times": {"this_property": ["r²SCAN+U single point with density of states (9 atoms, 100 k-points, 648-point k-mesh for the density of states, spin-polarised): 3.9 min on 16 vCPUs (Intel Xeon)."]}}